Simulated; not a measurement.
{"formula": "TiVP", "space_group": "Pnma", "property": "surface energy and work function", "of": {"face": "(2 1 0)", "termination": "P, with Ti at 0.22 Å beneath it as cut"}, "method": {"name": "r²SCAN on a slab", "program": "dft", "known_error": "In our r²SCAN tests, work functions were 0.2 eV too low on average and up to 0.7 (37 faces of 16 crystals), and five elements' mean surface energies within 21% of measurement; compounds' are untested."}, "notes": ["The surface stress is rough: in our test on one face of a metal, it went from 0.8 to 1.9 N/m with the mesh and the thickness.", "The cut breaks 17.1 Ti–V (2.77 to 3.13 Å), 14.2 Ti–Ti (3.11 to 3.41 Å), 11.4 Ti–P (2.53 to 2.57 Å), 11.4 V–P (2.37 to 2.48 Å) and 4.3 V–V (2.54 to 3.34 Å) bonds per nm², for the two new faces together.", "The slab is bare and stoichiometric. A learned potential (PET-OMat) chose its cut and starting positions, from which r²SCAN relaxed it. A reconstruction may have been missed, and no other thickness was tried."], "structure": {"cell": {"a": 6.332, "b": 3.34, "c": 7.632}, "sites": [["Ti", "4c", 0.0439, 0.25, 0.1677], ["V", "4c", 0.1329, 0.25, 0.5591], ["P", "4c", 0.2534, 0.25, 0.8601]], "relaxed_in": "r²SCAN", "starting_structure": "a calculated one from the Materials Project", "slab": {"atoms": 60, "thickness_A": 11.5, "surface_cell": {"a": 7.63, "b": 9.2, "gamma": 90.0}}}, "values": {"surface_energy_J_per_m2": 2.15, "work_function_eV": 4.2, "tensile_surface_stress_averaged_over_directions_N_per_m": 1.9, "outer_atoms_move_out_from_slab_middle_A": {"P": 0.03}}, "ground_state": {"method": "r²SCAN", "program": "dft", "energy_above_hull_meV_per_atom": 0, "magnetic_order": "none"}, "run_times": {"this_property": ["The learned potential PET-OMat, first guess at the structure, which DFT may not use (12 atoms): 8 s on 4 vCPUs (AMD EPYC).", "The learned potential PET-OMat, screening and relaxations of candidate slabs, 3 runs (at most 112 atoms): from 34 s (1 face) to 4.9 min (14 faces) on 16 vCPUs (AMD EPYC), summing to 6.0 min.", "r²SCAN relaxation in a fixed cell, 3 runs (cell with vacuum, 6 steps): from 52 s (60 atoms, 20 k-points) to 87 s (48 atoms, 30 k-points) on 16 vCPUs, summing to 3.3 min.", "r²SCAN relaxation in a fixed cell (24 atoms, 66 k-points, cell with vacuum, 4 steps): 88 s on 4 vCPUs (Intel Xeon 6975P-C).", "r²SCAN single point, 4 runs: from 55 s (12 atoms, 1,377 k-points) to 3.6 min (60 atoms, 48 k-points, cell with vacuum) on 4 vCPUs, summing to 10 min.", "r²SCAN single point, 4 runs: from 15 s (12 atoms, 1,496 k-points) to 94 s (48 atoms, 72 k-points, cell with vacuum) on 16 vCPUs, summing to 3.2 min.", "Together these used 4.1 vCPU-hours.", "These runs were for 4 cuts of its faces together."]}}